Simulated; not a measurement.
{"formula": "AgMn3O8", "space_group": "C2/m", "property": "lattice thermal conductivity", "of": {"temperature_K": 600}, "method": {"name": "the phonons' Boltzmann equation with three-phonon, four-phonon and isotope scattering but none by electrons or spins, and wave-like tunnelling between branches, on forces from r²SCAN+U", "program": "The DFT code, phono3py 4.13 and FourPhonon 1.3, with our own scripts for the force constants", "known_error": "In our test on six metals, against the lattice's part in published calculations that have the electrons' scattering, three came within 15% and three were about 2 to 4 times too high, and four carbides and nitrides that we checked for their high values were 4 to 9 times too high."}, "notes": ["The crystal is taken as perfectly ordered, and any mixing of its elements on one kind of site, as in a solid solution, would usually lower the conductivity, and greatly if their masses differ widely.", "The conductivity is a mean over directions, for the perfect lattice as it is at 0 K, whether or not that survives to this temperature.", "The force constants were fitted to the forces in 114 randomly displaced supercells, without the long-range forces of Born charges, which need a gap.", "The forces are those of the ferrimagnetic state that was calculated, at 0 K. Heat that the spins carry is left out, and so is their scattering of phonons. That scattering would lower the lattice's part, above all where the spins are disordered.", "The strongest bonds set the cubic forces' share, which says little of a loosely held atom.", "The carriers' medians are weighted by the heat that each mode carries, and that of the free path needn't be the product of the other two. These medians follow whichever modes still carry the heat, so more scattering can raise them.", "Branches are counted from the lowest at each wavevector.", "The phonons' mesh has 630 wavevectors, and a listed mode's share of the heat is that of all its equivalent wavevectors together. The modes nearest Γ also stand for the longer waves that the mesh misses, so their shares, and those of the lowest frequencies, depend on the mesh. The four-phonon rates are sampled at random, so the lifetime and share of a mode that is scattered mostly that way can be far off.", "Tunnelling between branches is in the conductivity, and is left out of the shares of the heat and of the medians.", "An element's sites are numbered in the order in which the structure lists them.", "The heat capacity and the diffusivity too are the vibrations' alone.", "The supercells' electrons are smeared by 0.2 eV, which weakens any anomaly that comes from the Fermi surface.", "Wavevectors q are in the reciprocal axes of the conventional cell.", "The remaining notes are on the crystal's structure and ground state.", "r²SCAN+U can choose the wrong magnetic order, or give one to a crystal that really has none."], "caution": "Some of these results are doubtful; see the notes after them.", "values": {"conductivity_W_per_m_K": 2.3, "conductivity_by_axis_W_per_m_K": {"a": 2.3, "b": 2.7, "c": 1.7}, "principal_conductivities_W_per_m_K": [1.4, 2.6, 2.7], "isotopically_pure_conductivity_W_per_m_K": 2.3, "conductivity_in_100_nm_grains_W_per_m_K": 2.0, "conductivity_by_axis_within_one_100_nm_grain_W_per_m_K": {"a": 1.9, "b": 2.5, "c": 1.5}, "frequency_below_which_heat_is_carried_in_100_nm_grains_cm-1": {"50%": 69, "90%": 240}, "percent_of_heat_by_the_lowest_three_branches_in_100_nm_grains": 61, "lattice_thermal_diffusivity_mm2_per_s": 0.74, "isochoric_heat_capacity_MJ_per_m3_K": 3.06, "heat_carriers": {"median_free_path_nm": 8.0, "median_speed_km_per_s": 2.7, "median_lifetime_ps": 2.8, "percent_of_heat_capacity_that_carries_half_the_heat": 1.0}, "frequency_below_which_heat_is_carried_cm-1": {"50%": 59, "90%": 227}, "percent_of_heat_by_frequency_cm-1": {"0 to 50": 40, "50 to 100": 29, "100 to 150": 12, "150 to 200": 7, "200 to 250": 5, "250 to 300": 3, "over 300": 5}, "percent_of_heat_by_branch": {"1": 18, "2": 28, "3": 21, "4": 6, "5": 3, "6": 3, "7 to 36": 22}, "modes_that_carry_the_most_heat": [{"branch": 3, "at": "q = (1/5, 0, 0)", "equivalent_wavevectors": 2, "frequency_cm-1": 40, "speed_km_per_s": 5.4, "lifetime_ps": 15, "percent_of_heat": 5.0}, {"branch": 2, "at": "q = (0, 1/9, 1/7)", "equivalent_wavevectors": 4, "frequency_cm-1": 29, "speed_km_per_s": 3.1, "lifetime_ps": 18, "percent_of_heat": 2.8}, {"branch": 2, "at": "q = (1/5, 0, 0)", "equivalent_wavevectors": 2, "frequency_cm-1": 24, "speed_km_per_s": 2.9, "lifetime_ps": 27, "percent_of_heat": 2.4}, {"branch": 2, "at": "q = (0, 1/9, 0)", "equivalent_wavevectors": 2, "frequency_cm-1": 20, "speed_km_per_s": 3.0, "lifetime_ps": 29, "percent_of_heat": 2.1}, {"branch": 2, "at": "q = (1/5, 0, −1/7)", "equivalent_wavevectors": 2, "frequency_cm-1": 26, "speed_km_per_s": 3.4, "lifetime_ps": 21, "percent_of_heat": 2.0}, {"branch": 1, "at": "q = (1/5, 0, 0)", "equivalent_wavevectors": 2, "frequency_cm-1": 23, "speed_km_per_s": 2.8, "lifetime_ps": 22, "percent_of_heat": 1.9}, {"branch": 3, "at": "q = (0, 1/9, 0)", "equivalent_wavevectors": 2, "frequency_cm-1": 44, "speed_km_per_s": 5.8, "lifetime_ps": 6.8, "percent_of_heat": 1.9}, {"branch": 3, "at": "q = (1/5, 1/9, 0)", "equivalent_wavevectors": 4, "frequency_cm-1": 56, "speed_km_per_s": 4.8, "lifetime_ps": 4.6, "percent_of_heat": 1.8}], "heat_capacity_weighted_anharmonic_linewidth_percent_of_frequency": 6.5, "cubic_forces_at_classical_thermal_displacements_percent_of_harmonic": 25, "four_phonon_percent_of_heat_carrying_phonons_scattering": 19, "tunnelling_percent_of_conductivity": 23}, "structure": {"cell": {"a": 8.058, "b": 5.51, "c": 6.746, "beta": 91.73}, "sites": [["Ag", "2a", 0, 0, 0], ["Mn", "2c", 0, 0, 0.5], ["Mn", "4i", 0.36, 0, 0.2759], ["O", "4i", 0.2314, 0, 0.4681], ["O", "4i", 0.2563, 0, 0.0643], ["O", "8j", 0.0254, 0.2405, 0.7065]], "relaxed_in": "r²SCAN+U (U = 1.7 eV on Mn)", "starting_structure": "a guess, made by putting other elements into another crystal's structure, and relaxing or resizing it with learned potentials"}, "ground_state": {"method": "r²SCAN+U", "program": "dft", "energy_above_hull_meV_per_atom": 238, "magnetic_order": "ferrimagnetic", "kind_of_order_is_decided_in_this_method": false}, "notes_on_the_results": {"notes": ["The direction of the lowest principal value lies 30° from c.", "In r²SCAN+U the crystal has no gap, or one of under 0.1 eV. Heat that electrons carry, which is most of a good metal's, is left out, and so is their scattering of phonons. In our test, InAs, InSb and black phosphorus, whose calculated gaps are under 0.1 eV, came within 13% of their measured conductivities. Cu, TiC and θ-TaN came within 15% of the lattice's part in published calculations that have that scattering, but W was 4 times as high. Al was about 2 to 3.5 times as high as published even without it. TiN, HfN, TaC and NbC, which were checked for their high values, were 4 to 9 times as high as published lattice parts.", "The conductivity would be 21% higher without four-phonon scattering, and 1% lower in the relaxation-time approximation.", "Our own correction for the longest sound waves, which phono3py's mesh samples poorly, gives 11% of the conductivity.", "The grains' walls are taken to scatter every phonon. The conductivity in grains includes 0.53 W/(m K) of tunnelling, which was calculated again with the walls' scattering added to the modes' widths. The values by axis within one grain include tunnelling.", "Tunnelling isn't calculated again for the mean values without four-phonon scattering and with one isotope of each element, but is held at 0.53 W/(m K).", "By the fitted force constants, the lowest optical mode at Γ is 89 cm⁻¹, moving the atoms mostly along b, with 69% of its kinetic energy on Ag, 20% on O and 11% on Mn; and the lowest mode of the waves that double the cell, at the zone-boundary point q = (1, 0, 0), is 43 cm⁻¹, with 96% of its kinetic energy on O (62% on O3 and 23% on O2). A mode can be low because its atoms are heavy, so these shares needn't show which atom is held most loosely.", "At 600 K its phonons are strongly damped. Heat then also shifts their frequencies, which is left out, and can change the value by a third or more.", "A separate calculation of its harmonic spectrum, by frozen waves, found no imaginary mode at its own wavevectors.", "The remaining notes are on the crystal's structure and ground state.", "The magnetic order is undecided, since the lowest states are too close to rank with confidence.", "The gap depends on the order: in r²SCAN+U and on the same k-points, another state, with opposed spins and no net moment, has a gap of 0.21 eV.", "The crystal comes out as a metal with its U, which suits insulators: a U favours moments, and an order of charges or orbitals that would open a gap can be missed."]}, "run_times": {"this_property": ["Drawing of randomly displaced supercells: 2 s on 4 vCPUs (Intel Xeon).", "r²SCAN+U single point, 122 runs (spin-polarised): from 28 s (36 atoms, 3×3×3 k-mesh) to 3.1 min (60 atoms, 80 k-points) on 16 vCPUs (AMD EPYC), summing to 2.1 h.", "phono3py and FourPhonon, phonon Boltzmann transport with three-phonon scattering and randomly sampled four-phonon processes, after a fit of force constants to given forces (12 atoms, 630 three-phonon q-points): 4.8 min on 16 vCPUs (AMD EPYC).", "Together these used 35 vCPU-hours."]}}